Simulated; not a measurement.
{"formula": "Lu2Ta2O7", "space_group": "Fd-3m", "property": "vacancy", "of": {"defect": "Lu vacancy", "charge": 0}, "method": {"name": "r²SCAN supercell, relaxed in a fixed cell", "program": "dft", "known_error": "In 25 pure metals the vacancy's energy was 0.3 eV from the measured one on average and up to 1.1 eV off; no alloy or metallic compound was checked, and of magnetic compounds only two oxides, whose O vacancies were 0.3 and 0.9 eV too high."}, "notes": ["The values leave out spin–orbit coupling."], "caution": "The crystal's structure or ground state is in some doubt; see the notes after the results.", "values": {"formation_energy_with_its_atom_put_in_its_element_eV": null, "element_as": null, "change_of_net_moment_muB": null}, "structure": {"origin_choice": 2, "cell": {"a": 10.145}, "sites": [["Lu", "16c", 0, 0, 0], ["Ta", "16d", 0.5, 0.5, 0.5], ["O", "8a", 0.125, 0.125, 0.125], ["O", "48f", 0.4015, 0.125, 0.125]], "relaxed_in": "r²SCAN", "starting_structure": "a guess, made by putting other elements into another crystal's structure, and relaxing or resizing it with learned potentials"}, "ground_state": {"method": "r²SCAN", "program": "dft", "energy_above_hull_meV_per_atom": 126, "magnetic_order": "none"}, "notes_on_the_results": {"notes": ["Its energy isn't settled. The crystal itself has a lower form, into which the defect lets it relax. With the atom put back, the supercell of 88 atoms relaxes to 14 meV per atom under the crystal, or 1.21 eV in all. There Ta has moved furthest, by 0.48 Å, and to within 0.1 Å the space group is R-3m. In a supercell of 88 atoms that repeats every 10.1 Å, the calculation gave 1.39 eV for the vacancy, against hcp Lu (space group P6_3/mmc, ferromagnetic in r²SCAN, unlike the real metal; the moments lower that metal by about 25 meV per Lu atom). The vacancy is set against the supercell relaxed without it, which lies 1.21 eV under the undistorted crystal. The cell's net moment changed by 1.60 μB. A lone vacancy's energy in this crystal may be very different, so nothing here counts as a value. A learned potential (PET-OMat) finds the crystal itself ready to distort, as DFT does, so DFT started from the undistorted crystal. Other minima weren't looked for, and one may be lower.", "The remaining notes are on the crystal's structure and ground state.", "The ground state's bands, in r²SCAN, touch or overlap only slightly, and that functional can close a real gap."]}, "run_times": {"this_property": ["The learned potential PET-OMat, relaxations of a supercell with a vacancy (87 atoms, 1 defect position): 71 s on 16 vCPUs (AMD EPYC).", "r²SCAN relaxation in a fixed cell, 3 runs (3×3×3 k-mesh): from 74 s (87 atoms, spin-polarised, 6 steps) to 3.4 min (87 atoms, 24 steps) on 16 vCPUs (Intel Xeon), summing to 6.0 min.", "r²SCAN single point, 6 runs: from 59 s to 8.6 min (both of those: 87 atoms, 3×3×3 k-mesh, spin-polarised) on 16 vCPUs (Intel Xeon), summing to 22 min.", "r²SCAN single point, 2 runs (22 atoms): 24 s (108 k-points) and 48 s (8×8×8 k-mesh) on 4 vCPUs (Intel Xeon).", "Together these used 8.0 vCPU-hours.", "Its runs, timed or not, include those on the perfect crystal, but not any shared ones behind its element's energy."]}}